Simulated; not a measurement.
{"formula": "Er(SeO3)F", "space_group": "P2_1/c", "property": "effective masses", "method": {"name": "r²SCAN without spin–orbit coupling or phonons, as the bare bands' conductivity masses, averaged over each edge's carriers at 300 K", "program": "Our DFT code and BoltzTraP2 26.3.1"}, "notes": ["A carrier's mass is the harmonic mean over directions.", "The distance to the next band is the least at one k-point, among the states within 0.1 eV of the edge.", "Real 4f levels, which are left out, can lie within the gap, and then take the place of a band edge.", "Coordinates of k are in the reciprocal axes of the conventional cell.", "The remaining notes are on the crystal's structure and ground state.", "Er is calculated as trivalent, with its 4f electrons held in the core, so their moment and levels are left out. Its PAW file is pslibrary's, regenerated with an added f projector that was set by agreement with VASP.", "The gap in r²SCAN is usually too narrow, but the 4f levels that are left out, above all Pr's and Tb's, can really lie inside a wide gap, and make the real one narrower still."], "caution": "Some of these results are doubtful; see the notes after them.", "values": {"electron_mass_mₑ": 1.6, "electron_masses_by_direction_mₑ": {"at 8° from the normal to the bc plane": 1.0, "along b": 1.7, "at 8° from c": 3.7}, "electron_density_of_states_mass_mₑ": 3.0, "effective_density_of_conduction_states_at_300_K_per_cm3": 1.3e+20, "conduction_bottom_at": "zone-boundary point k = (0, 0.5, 0.5)", "distance_to_the_next_conduction_band_eV": 0.0, "hole_mass_mₑ": 3.3, "hole_masses_by_direction_mₑ": {"at 11° from the normal to the ab plane": 1.5, "along b": 7.2, "at 11° from a": 9.5}, "hole_density_of_states_mass_mₑ": 8.0, "effective_density_of_valence_states_at_300_K_per_cm3": 5.6e+20, "valence_top_at": "near k = (0.35, 0, −0.21)", "distance_to_the_next_valence_band_eV": 0.0}, "structure": {"cell": {"a": 6.526, "b": 6.854, "c": 7.105, "beta": 98.58}, "sites": [["Er", "4e", 0.1377, 0.1413, 0.3245], ["Se", "4e", 0.3532, 0.6188, 0.2899], ["O", "4e", 0.1749, 0.0315, 0.6486], ["O", "4e", 0.1778, 0.6932, 0.7799], ["O", "4e", 0.4836, 0.1851, 0.361], ["F", "4e", 0.1636, 0.1179, 0.0252]], "relaxed_in": "r²SCAN", "starting_structure": "a calculated one from the Materials Project"}, "ground_state": {"method": "r²SCAN", "program": "our DFT code", "energy_above_hull_meV_per_atom": 0, "magnetic_order_without_4f_moments": "none"}, "notes_on_the_results": {"notes": ["Two bands meet at the conduction bottom.", "HSE06 puts the valence top at Γ, so the holes' masses may differ from these."], "on_the_method": {"known_error": "We have no test on bands as narrow as its holes', whose masses depend strongly on the functional, and whose real carriers often hop as small polarons."}}, "run_times": {"this_property": ["Our DFT code, r²SCAN single point with band energies, 5 runs (24 atoms, 36 k-points): from 13 s (bands at 55 k-points) to 43 s (bands at 287 k-points) on 16 vCPUs (AMD EPYC), summing to 2.5 min.", "Our DFT code, r²SCAN single point with band energies (24 atoms, 36 k-points, bands at 1 k-point): 16 s on 4 vCPUs (AMD EPYC).", "BoltzTraP2, band interpolation and Boltzmann transport (24 atoms, 8 bands, 563 irreducible k-points): 6 s on 4 vCPUs (Intel Xeon).", "Together these used 41 vCPU-minutes."]}}